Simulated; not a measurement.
{"formula": "MgCdTe2", "space_group": "Pmc2_1", "property": "relaxed structure and formation energy", "method": {"name": "r²SCAN+rVV10", "program": "dft", "known_error": "On compounds with a large volume per atom in our tests, it missed measured formation enthalpies by 0.06 eV per atom and volumes by 1.7% on average. Its competing phases and elements may have used one too. Put on one zero, their energies agreed within 0.13 meV per atom in nine of ten, but about one magnetic run in fifty ended in another state."}, "notes": ["A learned potential took the relaxation's first steps, and DFT finished it. No distortion of lower symmetry was looked for, except any that an order of spins or orbitals brings, so the crystal may be unstable against one.", "The values with spin–orbit coupling rest on a further run, with no atom moved. All the others leave it out.", "The hull is built from a list of measured and predicted phases of these elements, in the same method. Most of those were relaxed by a learned potential and then loosely by DFT, which in a few left the potential's cell as it was.", "A label such as Te1 counts that element's sites, in the structure's order.", "The formation energy is relative to hcp Mg, hcp Cd and trigonal Te.", "The gap in r²SCAN+rVV10 is typically 20 to 30% too narrow, by our tests.", "With spin–orbit coupling a gap in r²SCAN+rVV10 is usually too narrow, so it needn't be nearer the real one than the gap without."], "values": {"formation_energy_eV_per_atom": -0.769, "energy_above_hull_meV_per_atom": 4, "cohesive_energy_eV_per_atom": 2.81, "band_gap_eV": 2.07, "gap_is_direct": true, "least_direct_gap_eV": 2.07, "density_g_per_cm3": 4.78, "volume_Å3_per_atom": 34.01, "magnetic_order": "none", "formation_energy_with_spin_orbit_eV_per_atom": -0.76, "band_gap_with_spin_orbit_eV": 1.82, "least_direct_gap_with_spin_orbit_eV": 1.82, "dimensions_of_bonding": 3, "is_polar": true, "nearest_neighbours_Å": {"Mg–Te": 2.78, "Cd–Te": 2.82}, "neighbours": {"Mg": "4 Te (3 at 2.78 and 1 at 2.79 Å) [MgTe₄ tetrahedron]", "Cd": "4 Te (1 at 2.82 and 3 at 2.83 Å) [CdTe₄ tetrahedron]", "Te1": "2 Mg at 2.78 and 2.79 Å and 2 Cd at 2.83 Å", "Te2": "2 Mg at 2.78 Å and 2 Cd at 2.82 and 2.83 Å"}, "lowest_mixture_of_other_formulas": [{"formula": "CdTe", "space_group": "F-43m", "share_of_atoms": 0.5, "formation_energy_eV_per_atom": -0.517, "structure_is_from": "the Materials Project"}, {"formula": "MgTe", "space_group": "P6_3mc", "share_of_atoms": 0.5, "formation_energy_eV_per_atom": -1.029, "structure_is_from": "the Materials Project"}], "energy_above_that_mixture_meV_per_atom": 4}, "structure": {"cell": {"a": 4.588, "b": 7.908, "c": 7.498}, "sites": [["Mg", "2a", 0, 0.1665, 0], ["Cd", "2b", 0.5, 0.3332, 0.4986], ["Te", "2a", 0, 0.1639, 0.6283], ["Te", "2b", 0.5, 0.3293, 0.1211]], "relaxed_in": "r²SCAN+rVV10", "before_relaxation": {"source": "a calculated one from the Alexandria database", "space_group": "Pmc2_1", "cell": {"a": 4.643, "b": 8.021, "c": 7.59}, "sites": [["Mg", "2a", 0, 0.1668, 0], ["Cd", "2b", 0.5, 0.3328, 0.4986], ["Te", "2a", 0, 0.1628, 0.6283], ["Te", "2b", 0.5, 0.3294, 0.1205]]}}, "notes_on_the_results": {"notes": ["Through its 4 Te, Mg shares corners with 4 Mg (Mg–Te–Mg 111°) and 8 Cd. Through its 4 Te, Cd shares corners with 8 Mg and 4 Cd (Cd–Te–Cd 108°).", "Another structure of this formula, one from the Materials Project in space group R3m, lies 1 meV per atom below the crystal, which counts as a tie, and has nearly the same volume.", "No moments survive from a start with parallel spins.", "The band gap is direct, at Γ."]}, "run_times": {"relaxation_and_ground_state": ["The learned potential PET-MAD, first guess at the structure, which DFT may not use (8 atoms): 9 s on 4 vCPUs (AMD EPYC).", "r²SCAN+rVV10 single point, 3 runs (8 atoms): from 9 s (24 k-points) to 19 s (144 k-points) on 4 vCPUs, summing to 42 s.", "r²SCAN+rVV10 relaxation (8 atoms, 45 k-points, 4 steps): 14 s on 4 vCPUs (Intel Xeon).", "r²SCAN+rVV10 single point with band energies, 2 runs (8 atoms, 45 k-points): 11 s (bands at 4 k-points) and 20 s (bands at 48 k-points) on 4 vCPUs (AMD EPYC).", "r²SCAN+rVV10+SOC single point with band energies, 2 runs (8 atoms, 24 k-points): 12 s (bands at 11 k-points) and 12 s (with a search for the band edges over many further k-points) on 16 vCPUs (AMD EPYC).", "Together these used 13 vCPU-minutes."]}}